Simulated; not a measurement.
{"formula": "Ta4Ni9Cu3", "space_group": "Pmm2", "property": "electric field gradients and quadrupole couplings", "method": {"name": "r²SCAN", "program": "our DFT code", "known_error": "In our tests on 74 crystals, 83 quadrupole couplings of various elements lay typically 10% from the measured ones, and within 25% four times in five, though small ones can be far off."}, "notes": ["The gradients are for atoms at rest. Vzz is the tensor's principal value of largest size. A coupling is the size of eQVzz/h, for the isotope's tabulated quadrupole moment Q (Stone, IAEA, INDC(NDS)-0833, 2021). A site's number counts its element's sites in the structure's order.", "Spin–orbit coupling is left out, which can move the gradients at and beside Ta. In our tests it moved some heavy elements' by next to nothing, and Bi's in Bi₂Se₃ by over half."], "caution": "Some of these results are doubtful; see the notes after them.", "structure": {"cell": {"a": 4.277, "b": 10.293, "c": 4.446}, "sites": [["Ta", "1a", 0, 0, 0], ["Ta", "1b", 0, 0.5, 0.0149], ["Ta", "2h", 0.5, 0.2451, 0.6862], ["Ni", "1c", 0.5, 0, 0.6708], ["Ni", "2g", 0, 0.1244, 0.513], ["Ni", "2g", 0, 0.3739, 0.5213], ["Ni", "2h", 0.5, 0.1231, 0.1841], ["Ni", "2h", 0.5, 0.3748, 0.1814], ["Cu", "1d", 0.5, 0.5, 0.6612], ["Cu", "2g", 0, 0.2502, 0.0395]], "relaxed_in": "r²SCAN", "starting_structure": "a calculated one from the Materials Project"}, "values": {"sites": {"Ta1": {"Vzz_1e21_V_per_m2": 12.0, "asymmetry": 0.67, "isotope": "181Ta", "quadrupole_coupling_size_MHz": 922, "highest_NQR_line_MHz": 188}, "Ta2": {"Vzz_1e21_V_per_m2": -5.35, "asymmetry": 0.95, "isotope": "181Ta", "quadrupole_coupling_size_MHz": 410, "highest_NQR_line_MHz": 79.3}, "Ta3": {"Vzz_1e21_V_per_m2": 4.71, "asymmetry": 0.72, "isotope": "181Ta", "quadrupole_coupling_size_MHz": 361, "highest_NQR_line_MHz": 73.1}, "Ni1": {"Vzz_1e21_V_per_m2": 7.04, "asymmetry": 0.21, "isotope": "61Ni", "quadrupole_coupling_size_MHz": 27.6, "highest_NQR_line_MHz": 13.9}, "Ni2": {"Vzz_1e21_V_per_m2": -2.82, "asymmetry": 0.4, "isotope": "61Ni", "quadrupole_coupling_size_MHz": 11.1, "highest_NQR_line_MHz": 5.68}, "Ni3": {"Vzz_1e21_V_per_m2": -2.19, "asymmetry": 0.56, "isotope": "61Ni", "quadrupole_coupling_size_MHz": 8.59, "highest_NQR_line_MHz": 4.52}, "Ni4": {"Vzz_1e21_V_per_m2": 1.67, "asymmetry": 0.02, "isotope": "61Ni", "quadrupole_coupling_size_MHz": 6.54, "highest_NQR_line_MHz": 3.27}, "Ni5": {"Vzz_1e21_V_per_m2": 2.14, "asymmetry": 0.63, "isotope": "61Ni", "quadrupole_coupling_size_MHz": 8.39, "highest_NQR_line_MHz": 4.46}, "Cu1": {"Vzz_1e21_V_per_m2": 2.96, "asymmetry": 0.17, "Vzz_axis": "along b (towards a neighbouring Ta)", "isotope": "63Cu", "quadrupole_coupling_size_MHz": 15.7, "highest_NQR_line_MHz": 7.9}, "Cu2": {"Vzz_1e21_V_per_m2": 3.75, "asymmetry": 0.09, "Vzz_axis": "towards a neighbouring Ta", "isotope": "63Cu", "quadrupole_coupling_size_MHz": 20.0, "highest_NQR_line_MHz": 9.99}}}, "ground_state": {"method": "r²SCAN", "program": "our DFT code", "energy_above_hull_meV_per_atom": 24, "magnetic_order": "none"}, "notes_on_the_results": {"notes": ["By Löwdin's projections, Cu1's d orbitals hold 9.65 electrons, and dxy + dx²−y² − (dxz + dyz)/2 − dz² is +0.03, with z along the axis of Vzz; Cu2's d orbitals hold 9.65 electrons, and dxy + dx²−y² − (dxz + dyz)/2 − dz² is +0.04, with z along the axis of Vzz. These counts move charge from anions to cations, so they compare only between sites with like neighbours, and to about 0.03 electron. A positive imbalance makes Vzz more positive, but uneven p orbitals, which aren't counted, often outweigh it.", "The gradient at Ni1, Ni2, Ni3, Ni4 and Ni5 is less sure than the known error says. In our repeats of gradients over 0.3 × 10²¹ V/m² that passed our other checks, our DFT code's and VASP's sizes differed by over a quarter at 17 of 48 sites of Ni and 12 of 44 of Ir, against 4% of all others.", "At Ta1, Ta2, Ta3, Ni1, Ni2, Ni3, Ni4 and Ni5, a coarser mesh of k-points may change the gradient by up to a quarter, or by 0.04 × 10²¹ V/m² where it is small.", "Where the asymmetry is near 1, Vzz's sign and axis say little."]}, "run_times": {"this_property": ["Our DFT code, r²SCAN single point with electric field gradients, 2 runs (16 atoms): 83 s (432 k-points) and 3.8 min (960 k-points) on 16 vCPUs (Intel Xeon).", "Our DFT code, r²SCAN single point (16 atoms, 432 k-points): 2.6 min on 16 vCPUs (Intel Xeon).", "Together these used 2.1 vCPU-hours."]}}